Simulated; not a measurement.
{"formula": "Zr4O", "space_group": "R-3", "property": "surface energy and work function", "of": {"face": "(1 0 -1 1)", "termination": "Zr, with Zr at 0.42 Å, Zr at 0.87 Å, O at 1.03 Å, Zr at 1.23 Å, Zr at 1.65 Å, Zr at 2.09 Å and O at 2.24 Å beneath it as cut"}, "method": {"name": "r²SCAN on a slab", "program": "dft", "known_error": "In our r²SCAN tests, work functions were 0.2 eV too low on average and up to 0.7 (37 faces of 16 crystals), and five elements' mean surface energies within 21% of measurement; compounds' are untested."}, "notes": ["The surface stress is rough: in our test on one face of a metal, it went from 0.8 to 1.9 N/m with the mesh and the thickness.", "The cut breaks 42.1 Zr–Zr (3.16 to 3.35 Å) and 6.7 Zr–O (2.27 to 2.28 Å) bonds per nm², for the two new faces together.", "The slab is bare and stoichiometric. A learned potential (PET-OMat) chose its cut and starting positions, from which r²SCAN relaxed it. A reconstruction may have been missed, and no other thickness was tried."], "structure": {"cell": {"a": 5.653, "c": 31.114}, "sites": [["Zr", "18f", 0.0011, 0.3302, 0.2076], ["Zr", "18f", 0.0016, 0.3427, 0.3747], ["O", "3a", 0, 0, 0], ["O", "6c", 0, 0, 0.25]], "relaxed_in": "r²SCAN", "starting_structure": "a calculated one from the Materials Project", "slab": {"atoms": 45, "thickness_A": 14.5, "surface_cell": {"a": 5.65, "b": 10.87, "gamma": 105.1}}}, "values": {"surface_energy_J_per_m2": 1.96, "work_function_eV": 3.25, "tensile_surface_stress_averaged_over_directions_N_per_m": 1.9, "outer_atoms_move_out_from_slab_middle_A": {"Zr": -0.23}}, "ground_state": {"method": "r²SCAN", "program": "dft", "energy_above_hull_meV_per_atom": 0, "magnetic_order": "none"}, "notes_on_the_results": {"notes": ["Another cut of this face gives 2.01 J/m²."]}, "run_times": {"this_property": ["The learned potential PET-OMat, first guess at the structure, which DFT may not use (15 atoms): 10 s on 4 vCPUs (Intel Xeon).", "The learned potential PET-OMat, screening and relaxations of candidate slabs, 4 runs (at most 112 atoms): from 31 s (1 face) to 5.5 min (16 faces) on 16 vCPUs, summing to 9.1 min.", "r²SCAN relaxation in a fixed cell (15 atoms, 49 k-points, cell with vacuum, 5 steps): 51 s on 4 vCPUs (Intel Xeon 6975P-C).", "r²SCAN relaxation in a fixed cell, 6 runs (cell with vacuum): from 7 s (15 atoms, 49 k-points, 4 steps) to 6.2 min (90 atoms, 16 k-points, 7 steps) on 16 vCPUs (Intel Xeon), summing to 17 min.", "r²SCAN single point (15 atoms, 100 k-points, cell with vacuum): 36 s on 4 vCPUs (Intel Xeon 6975P-C).", "r²SCAN single point, 7 runs: from 11 s (15 atoms, 100 k-points, cell with vacuum) to 2.6 min (45 atoms, 50 k-points, cell with vacuum) on 16 vCPUs, summing to 12 min.", "r²SCAN single point, 3 runs (15 atoms, 700 k-points): 1.8 to 2.9 min each on 4 vCPUs, summing to 6.5 min.", "r²SCAN single point (30 atoms, 420 k-points): 80 s on 16 vCPUs (AMD EPYC).", "Together these used 11 vCPU-hours.", "These runs were for 7 cuts of its faces together."]}}